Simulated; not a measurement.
{"formula": "Sc2SnTe4", "space_group": "C2/m", "property": "Seebeck coefficient against doping and temperature", "of": {"carriers": "holes"}, "method": {"name": "Boltzmann equation at a constant relaxation time, on HSE06's bands with spin–orbit coupling, as our own script fitted them to its levels and r²SCAN's", "program": "The DFT code and BoltzTraP2 26.3.1", "known_error": "In our tests on five undoped semimetals at 300 K, it had the wrong sign in two, and missed the measured coefficients by 8 to 79 μV/K, while it gave another, Fe₂VAl, a false gap of about 1 eV. In later tests with the DFT code on ScAs and WSi₂, whose bands overlap by over 1 eV, it had the right signs, and missed their small coefficients by up to 7 μV/K. In our tests on 16 doped crystals with gaps under 1 eV in r²SCAN, it missed 66 measured coefficients by 20 μV/K in the median, and nine in ten by under 70."}, "notes": ["BoltzTraP2 interpolated the bands from 471 k-points that symmetry leaves distinct, and misses further points near the edges by about 1 meV.", "Each mass is that of one parabolic band with as many holes and the same conductivity or Seebeck coefficient. Those are of the holes alone, and count the undoped crystal's own among them.", "The values without an axis are for grains of all orientations side by side. In so low a symmetry the axes are the conductivity's principal ones, which are found anew at each doping and temperature.", "While one sign of carrier conducts, the coefficient depends on how the relaxation time changes with energy, and not on its length. The second set of values has scattering in proportion to the density of states, which in doped crystals missed measurements by more, nearly always falling short, and sometimes had the wrong sign.", "The highest power factor is sought among the dopings of 10¹⁷ to 10²¹ per cm³ that give the coefficient the carriers' own sign, and leave the Fermi level within 0.5 eV of the gap.", "Doping only moves the Fermi level in the static crystal's bands, which is crude at 10²¹ per cm³. Phonon drag and polarons are left out, and whether the crystal can be so doped or so heated isn't calculated."], "caution": "Some of these results are doubtful; see the notes after them.", "structure": {"cell": {"a": 16.125, "b": 4.199, "c": 7.226, "beta": 114.55}, "sites": [["Sc", "4i", 0.259, 0, 0.278], ["Sn", "2a", 0, 0, 0], ["Te", "4i", 0.129, 0, 0.4681], ["Te", "4i", 0.3565, 0, 0.0145]], "relaxed_in": "r²SCAN+rVV10", "starting_structure": "a calculated one from the Alexandria database"}, "values": {"net_doping_per_cm3": [1e+18, 1e+19, 1e+20, 1e+21], "seebeck_coefficient_microvolt_per_K": {"300 K": [374, 193, 65, null], "600 K": [-5, 235, 122, null], "900 K": [-46, 59, 159, null]}, "seebeck_coefficient_with_scattering_by_density_of_states_microvolt_per_K": {"300 K": [322, 144, 35, null], "600 K": [160, 206, 73, null], "900 K": [116, 151, 104, null]}, "seebeck_coefficient_by_axis_microvolt_per_K": {"best conducting": {"300 K": [366, 186, 73, null], "600 K": [-66, 213, 132, null], "900 K": [-92, 13, 173, null]}, "second": {"300 K": [389, 206, 61, null], "600 K": [50, 259, 114, null], "900 K": [5, 108, 148, null]}, "third": {"300 K": [370, 186, 60, null], "600 K": [29, 233, 115, null], "900 K": [-42, 61, 154, null]}}, "conductivity_over_relaxation_time_1e18_per_ohm_m_s": {"300 K": [0.069, 0.68, 6.2, null], "600 K": [0.33, 0.71, 6.1, null], "900 K": [1.5, 1.6, 6.0, null]}, "conductivity_over_relaxation_time_by_axis_1e18_per_ohm_m_s": {"best conducting": {"300 K": [0.084, 0.81, 7.3, null], "600 K": [0.43, 0.82, 7.4, null], "900 K": [1.8, 1.8, 7.4, null]}, "second": {"300 K": [0.065, 0.66, 6.8, null], "600 K": [0.33, 0.76, 6.5, null], "900 K": [1.5, 1.7, 6.3, null]}, "third": {"300 K": [0.058, 0.56, 4.6, null], "600 K": [0.24, 0.55, 4.4, null], "900 K": [1.1, 1.1, 4.3, null]}}, "undoped_seebeck_coefficient_microvolt_per_K": {"300 K": -126, "600 K": -82, "900 K": -59}, "undoped_seebeck_coefficient_with_scattering_by_density_of_states_microvolt_per_K": {"300 K": 123, "600 K": 119, "900 K": 110}, "undoped_seebeck_coefficient_by_axis_microvolt_per_K": {"best conducting": {"300 K": -222, "600 K": -139, "900 K": -104}, "second": {"300 K": -62, "600 K": -28, "900 K": -8}, "third": {"300 K": 2, "600 K": -47, "900 K": -55}}, "undoped_conductivity_over_relaxation_time_1e18_per_ohm_m_s": {"300 K": 0.0085, "600 K": 0.33, "900 K": 1.5}, "undoped_conductivity_over_relaxation_time_by_axis_1e18_per_ohm_m_s": {"best conducting": {"300 K": 0.012, "600 K": 0.44, "900 K": 1.8}, "second": {"300 K": 0.0072, "600 K": 0.32, "900 K": 1.5}, "third": {"300 K": 0.0058, "600 K": 0.23, "900 K": 1.1}}, "undoped_carriers_of_each_sign_per_cm3": {"300 K": 5.2e+16, "600 K": 2.4e+18, "900 K": 1.2e+19}, "fermi_level_below_the_valence_band_top_eV": {"300 K": [-0.05, 0.02, 0.17, null], "600 K": [-0.1, -0.03, 0.15, null], "900 K": [-0.08, -0.05, 0.13, null]}, "conductivity_mass_in_electron_masses": {"300 K": [0.41, 0.42, 0.45, null], "600 K": [0.43, 0.44, 0.46, null], "900 K": [0.46, 0.46, 0.48, null]}, "seebeck_mass_in_electron_masses": {"300 K": [0.41, 0.42, 0.48, null], "600 K": [0.45, 0.45, 0.49, null], "900 K": [0.48, 0.49, 0.51, null]}, "highest_power_factor_over_relaxation_time_1e10_W_per_m_K2_s": {"300 K": 2.8, "600 K": 9.0, "900 K": 17}, "doping_at_that_power_factor_per_cm3": {"300 K": 3e+19, "600 K": 1e+20, "900 K": 3e+20}, "seebeck_coefficient_at_that_power_factor_microvolt_per_K": {"300 K": 119, "600 K": 109, "900 K": 111}, "gap_of_these_bands_eV": 0.27}, "ground_state": {"method": "r²SCAN+rVV10", "program": "dft", "energy_above_hull_meV_per_atom": 44, "magnetic_order": "none"}, "notes_on_the_results": {"notes": ["The bands are r²SCAN's, corrected by a fit to HSE06's own levels at 48 k-points. Near the edges the fit misses a point that is left out of it by about 2 meV, on average.", "The bands have a gap of 0.27 eV, against a gap of 0.03 eV in r²SCAN with spin–orbit coupling. HSE06 was made self-consistent on a thin k-mesh, which can widen a narrow gap by about 0.05 eV.", "Within 0.3 eV of their top, the valence bands have maxima at the zone-boundary point k = (1, 0, 0) (one valley). Here k is in the reciprocal axes of the conventional cell. Valleys with a barrier of under 15 meV between them count as one.", "The undoped crystal's own electrons and holes change the coefficient by 10 μV/K or more up to 10¹⁹ per cm³ at 600 K and up to 10¹⁹ at 900 K, and the second set's often at heavier doping and lower temperature too. Those values, of which some even have their sign reversed, hang on the gap, and on giving electrons and holes the same relaxation time.", "The undoped values hang on the gap, and the coefficient above all on the assumption that electrons and holes have the same relaxation time. At 300, 600 and 900 K the two sets disagree even in its sign, so the bands alone don't settle it. At 300 K they hold only for a perfect crystal, since a real one's defects can outnumber so few carriers.", "A null Seebeck coefficient at one doping is where the Fermi level would lie over 0.5 eV beyond the gap, which wasn't calculated.", "The remaining notes are on the crystal's structure and ground state.", "In r²SCAN+rVV10, a gap as narrow as this crystal's is often half the real one, or less."]}, "run_times": {"this_property": ["r²SCAN single point, 2 runs (7 atoms): 7 s (48 k-points) and 17 s (200 k-points) on 4 vCPUs (AMD EPYC).", "r²SCAN single point with band energies (7 atoms, 120 k-points, bands at 146 k-points): 7 s on 16 vCPUs (AMD EPYC).", "r²SCAN single point with band energies, 3 runs (7 atoms, 120 k-points): from 10 s (bands at 28 k-points) to 14 s (bands at 10 k-points) on 4 vCPUs, summing to 34 s.", "r²SCAN+SOC single point with band energies, 7 runs (7 atoms, 80 k-points): from 12 s (bands at 11 k-points) to 34 s (bands at 116 k-points) on 16 vCPUs, summing to 2.4 min.", "Gaussian-process model of a hybrid's correction to the bands, 3 runs: 1 to 2 s each on 4 vCPUs (AMD EPYC), summing to 4 s.", "HSE06+SOC single point with band energies, 2 runs (7 atoms, 16 k-points, light settings): 83 s (bands at 18 k-points) and 87 s (bands at 23 k-points) on 16 vCPUs (AMD EPYC).", "BoltzTraP2, band interpolation and Boltzmann transport (7 atoms, 5 bands, 471 irreducible k-points): 8 s on 4 vCPUs (AMD EPYC).", "BoltzTraP2, band interpolation and search for valleys (7 atoms, 5 bands, 471 irreducible k-points): 6 s on 4 vCPUs (AMD EPYC).", "Together these used 90 vCPU-minutes."]}}